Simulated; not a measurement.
{"formula": "NaW2O5(AsO4)", "space_group": "P2_12_12_1", "property": "point defect", "of": {"defect": "As vacancy"}, "method": {"name": "DD-RSH-CAM supercell at one k-point, with the atoms held where r²SCAN left them after a search in PBEsol, and corrected for its size", "program": "VASP 6.6.1, with our DFT code for the band gap and the permittivities, and pydefect 0.10.1 for the correction"}, "notes": ["Charges from +1 to −5 were calculated, in a supercell of 104 atoms whose images lie 9.8 Å apart. There, at one mean-value k-point, away from Γ, VASP relaxed 62 defect structures with PBEsol, and then, with r²SCAN, the best at each charge that the defect held. A relaxation stops, often at its first step in the second functional, once it is predicted to gain under 4 meV more in the first or 8 meV in the second, and that gain is counted. One that runs out of steps may have up to 50 meV left. The size correction (after Kumagai and Oba) uses a static permittivity of 14 to 114 by axis.", "Each charge's spin was chosen at a k-point that splits degenerate levels, and in PBEsol unless another came close there, so a higher one may be the true one. Only the nearest neighbours are listed, so longer bonds may be left out.", "The remaining notes are on the crystal's structure and ground state.", "The gap in r²SCAN is typically 20 to 30% too narrow, by our tests."], "caution": "Some of these results are doubtful; see the notes after them.", "structure": {"cell": {"a": 4.91, "b": 8.693, "c": 16.613}, "sites": [["Na", "4a", 0.18, 0.0179, 0.3908], ["W", "4a", 0.1116, 0.1091, 0.6547], ["W", "4a", 0.1389, 0.6178, 0.4567], ["As", "4a", 0.1308, 0.2292, 0.2293], ["O", "4a", 0.0131, 0.2709, 0.1381], ["O", "4a", 0.048, 0.7514, 0.8991], ["O", "4a", 0.1048, 0.649, 0.7457], ["O", "4a", 0.1048, 0.7521, 0.1965], ["O", "4a", 0.1295, 0.4466, 0.8708], ["O", "4a", 0.1356, 0.9726, 0.0822], ["O", "4a", 0.1542, 0.2028, 0.9781], ["O", "4a", 0.2195, 0.4987, 0.0285], ["O", "4a", 0.2206, 0.0453, 0.2437]], "relaxed_in": "r²SCAN", "starting_structure": "a calculated one from the Materials Project"}, "values": {"host_band_gap_eV": 4.68, "stable_charges": [1, 0, -1, -2, -5], "transition_levels": [{"charges": "+1/0", "above_valence_band_eV": 1.61, "below_conduction_band_eV": 3.07}, {"charges": "0/-1", "above_valence_band_eV": 2.51, "below_conduction_band_eV": 2.18}, {"charges": "-1/-2", "above_valence_band_eV": 3.33, "below_conduction_band_eV": 1.36}, {"charges": "-2/-5", "above_valence_band_eV": 3.34, "below_conduction_band_eV": 1.35}]}, "ground_state": {"method": "r²SCAN", "program": "our DFT code", "energy_above_hull_meV_per_atom": 0, "magnetic_order": "none"}, "notes_on_the_results": {"notes": ["VASP then ran DD-RSH-CAM on seven of the defect's structures and on the perfect cell, with the atoms held. Those are the states that were stable in r²SCAN or might become so, and the hybrid hasn't tested any other charge. The valence-band top is the perfect cell's highest level, moved by r²SCAN's step from its k-point to the true top, and the gap of 4.7 eV is DD-RSH-CAM's by our DFT code. These values leave out spin–orbit coupling, which narrows the ground state's gap by 0.02 eV. DD-RSH-CAM's share of exact exchange falls from 100% at short range to 25% at long range, which is the inverse of the crystal's electronic permittivity, and is half way between at 0.4 Å. Where a band edge is made of d levels whose shell isn't full, DD-RSH-CAM's gap can be far too wide: by 1 to 3 eV in the monoxides from MnO to NiO (Liu et al., 2020, J. Phys.: Condens. Matter 32, 015502). In our tests it is 0.7 eV too wide in TiO₂, whose shell is empty, and in LiCoO₂, whose cobalt has no moment, it is 6.5 eV where HSE06 gives 4.2.", "As the Fermi level rises through the gap, the defect's charge goes from +1 to 0, then −1, then −2, then −5. (+1/0) lies 1.61 eV above the valence-band top and 3.07 eV below the conduction-band bottom. (0/−1) lies 2.51 eV above the valence-band top and 2.18 eV below the conduction-band bottom. (−1/−2) lies 3.33 eV above the valence-band top and 1.36 eV below the conduction-band bottom. (−2/−5) lies 3.34 eV above the valence-band top and 1.35 eV below the conduction-band bottom. It takes more than one electron at once (negative U), and there the charge −3 lies 0.44 eV higher and −4 lies 1.10 eV higher.", "Counting from the valence-band top, the study from r²SCAN's energies, in HSE06's gap of 3.2 eV, has (+1/0) at 1.36 eV; (0/−1) at 1.61 eV; (−1/−5) at 1.99 eV. That puts (+1/0) 1.86 eV, (0/−1) 1.61 eV and (−1/−5) 1.23 eV below HSE06's conduction-band bottom.", "At a charge of −5, one O atom nearby moves 1.1 Å away from the site, and then has 1 As at 1.91 Å, 1 W at 1.93 Å, 1 O at 2.32 Å and 1 Na at 2.37 Å, while one other O atom moves 0.6 Å away from the site. At a charge of −2, with one unpaired electron and 93% of the atoms' spin on two O, its 4 nearest O (at first 1.66 to 1.70 Å away) move by up to 0.2 Å outwards and 0.3 Å inwards, and two O have formed a bond of 1.33 Å. At a charge of −1, with two unpaired electrons and 98% of the atoms' spin on two O, one O atom nearby moves 1.3 Å, and then has 1 O at 1.22 Å, while 2 other O atoms move 0.8 to 1.2 Å. At a charge of 0, with one unpaired electron and 79% of the atoms' spin on two O, one O atom nearby moves 1.8 Å, into the empty site, and then has 2 O at 1.34 to 1.39 Å. At a charge of +1, one O atom nearby moves 2.0 Å, into the empty site, and then has 2 O at 1.31 Å.", "At a charge of −1, DD-RSH-CAM leaves a force of 2.9 eV/Å, net of any in the perfect cell, on an atom, so that state might gain up to some tenths of an eV by relaxing.", "At a charge of −1 at least one starting structure didn't settle, or rearranged the whole cell, and is left out. At a charge of −3 or above, the vacancy's holes can bond the anions around it in many ways. So further starting structures brought those anions together, or moved one towards the empty site. The most promising new structures, if any, were also relaxed in r²SCAN, and count where it finds them clearly lower. A still lower one isn't ruled out. At a charge of −5 the correction for the cell's size is −0.4 eV. It takes the charge as a point, and hasn't been tested here at so high a charge, so what rests on that state is less sure than usual."], "on_the_method": {"known_error": "This sort of defect wasn't checked systematically, but donors' levels deeper than 0.1 eV were 0.4 eV from measured ones on average, and anion vacancies' 0.2 eV."}}, "run_times": {"this_property": ["Our DFT code, r²SCAN DFPT permittivity and Born charges with their ground state (52 atoms, 30 k-points, further k-points of its own for the field's response): 5.0 min on 16 vCPUs (Intel Xeon).", "Our DFT code, RPA@r²SCAN dielectric matrix at one q-point with its ground state (52 atoms, 2 k-points, 2,958 empty bands, 100 eV screening cutoff): 2.5 min on 16 vCPUs (AMD EPYC).", "Our DFT code, DD-RSH-CAM single point (52 atoms, 18 k-points): 9.7 min on 32 vCPUs (AMD EPYC).", "Our DFT code, r²SCAN single point (52 atoms, 12 k-points): 44 s on 4 vCPUs (AMD EPYC).", "Our DFT code, HSE06 single point (52 atoms, 18 k-points): 5.4 min on 32 vCPUs (AMD EPYC).", "Our DFT code, r²SCAN single point with band energies (52 atoms, 30 k-points, bands at 4 k-points): 25 s on 16 vCPUs (AMD EPYC).", "Our DFT code, r²SCAN DFPT Γ-point phonons, permittivity and Born charges with their ground state (52 atoms, 30 k-points, further k-points of its own for the field's response): 9.4 min on 16 vCPUs (AMD EPYC).", "pydefect, finite-size charge corrections, 75 runs: 2 to 5 s each on 4 vCPUs, summing to 3.9 min.", "Its runs, timed or not, include those on the perfect crystal, and the semilocal search for the defect's structures."]}}